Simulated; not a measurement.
{"formula": "MgGeN2", "space_group": "Pna2_1", "property": "point defect", "of": {"defect": "Ge on Mg's site"}, "method": {"name": "r²SCAN supercell at one k-point, searched from several starting structures in PBEsol, relaxed in VASP, given its energies by single points in our DFT code, corrected for its size, and set against HSE06's band edges", "program": "VASP 6.6.1 for the supercells' structures, with our DFT code for their energies, our DFT code for the band edges and the permittivity, and pydefect 0.10.1 for the correction", "known_error": "This sort of defect wasn't checked systematically, but donors' levels deeper than 0.1 eV were 0.4 eV from measured ones on average, and anion vacancies' 0.6 eV; formation energies were 0.5 eV off for Schottky and Frenkel pairs, nearly all in halides, and a like calculation of neutral oxygen vacancies was 0.8 eV off. All those tests but the oxygen vacancies' had VASP's energies for the supercells, and not our DFT code's. The cells weren't relaxed again in our DFT code, which would usually change the energies only slightly. A capture's relaxation and emission peak are more sensitive to that."}, "notes": ["Charges from +2 to 0 were calculated, in a supercell of 64 atoms whose images lie 10.0 Å apart. There, at one mean-value k-point, away from Γ, VASP relaxed nine defect structures with PBEsol, and then, with r²SCAN, the best at each charge that the defect held. A relaxation stops, often at its first step in the second functional, once it is predicted to gain under 4 meV more in the first or 8 meV in the second, and that gain is counted. One that runs out of steps may have up to 50 meV left. The size correction (after Kumagai and Oba) uses a static permittivity of 8.0 to 9.4 by axis.", "The remaining notes are on the crystal's structure and ground state.", "The gap in r²SCAN is typically 20 to 30% too narrow, by our tests."], "caution": "Some of these results are doubtful; see the notes after them.", "values": {"host_band_gap_eV": 4.14, "stable_charges": [2, 0], "further_charges_may_be_stable": true, "transition_levels": [{"charges": "+2/0", "above_valence_band_eV": 3.11, "below_conduction_band_eV": 1.03}], "formation_energy_with_fermi_level_at_valence_band_top_eV": {"+2": -2.32, "+1": 0.92, "0": 3.9}, "formation_energy_with_fermi_level_in_mid_gap_eV": 1.82, "growth_for_these_energies": {"favours_the_defect": "most", "chemical_potentials_from_elements_at_0_K_eV": {"Ge": 0.0, "Mg": -0.88}, "in_equilibrium_with": ["elemental Ge", "N₂ gas at 1000 K and 1 bar"]}, "opposite_growth": {"chemical_potentials_from_elements_at_0_K_eV": {"Ge": -0.03, "Mg": -0.85}, "in_equilibrium_with": ["N₂ gas at 1000 K and 1 bar", "solid Mg₃N₂ from the Materials Project"], "adds_to_formation_energy_eV": 0.05}, "capture_of_a_carrier": {"charge_before": 0, "captures": "hole", "zero_phonon_line_eV": 2.98, "relaxation_energy_eV": 1.1, "mean_phonon_energy_meV": 48, "huang_rhys_factor": 22.8, "classical_barrier_to_nonradiative_capture_eV": 0.8, "emission_peak_if_radiative_eV": 1.88, "emission_width_at_300_K_eV": 0.63}}, "structure": {"cell": {"a": 5.497, "b": 6.606, "c": 5.171}, "sites": [["Mg", "4a", 0.0849, 0.1234, 0], ["Ge", "4a", 0.0736, 0.6258, 0.0078], ["N", "4a", 0.0598, 0.6066, 0.3673], ["N", "4a", 0.1006, 0.1439, 0.406]], "relaxed_in": "r²SCAN", "starting_structure": "a calculated one from the Materials Project"}, "ground_state": {"method": "r²SCAN", "program": "our DFT code", "energy_above_hull_meV_per_atom": 0, "magnetic_order": "none"}, "notes_on_the_results": {"notes": ["Aligned by the mean electrostatic potential, HSE06's valence-band top lies 0.58 eV below r²SCAN's, and its conduction-band bottom 0.18 eV above r²SCAN's, whose gap is 3.38 eV with the supercell's settings. Unless it is said below, a deep level stays put while those edges move, so its depth changes by that edge's shift.", "The formation energies and levels are from single points in our DFT code with r²SCAN, at the same k-point, on the structures that VASP relaxed: the perfect cell's and the defect's at charges of +2, +1 and 0. The elements' energies are our DFT code's too, as the chemical potentials are. The structures, the spins, the orbitals that decide which states count and the relaxation that follows a capture are VASP's. So are r²SCAN's own gap and band edges above.", "The level (+2/0) takes more than one electron at once (negative U), and there the charge +1 lies 0.13 eV higher.", "At a charge of +2, it has 4 N at 1.91 to 1.94 Å, where Mg had 4 N at 2.07 to 2.11 Å. At a charge of 0, it has 3 N at 2.04 to 2.11 Å, where Mg had 4 N at 2.07 to 2.11 Å, and one N atom has moved 0.7 Å away from the defect's site.", "At a charge of 0 the defect can capture a hole from the valence-band top, which frees 2.98 eV. The atoms then move, by 3.5 amu^½ Å in mass-weighted distance, and give 1.10 eV to phonons, so the emission peaks at 1.88 eV. Of that relaxation, 0.20 eV is the correction for the cell's size, mostly for the ions' polarisation beyond it. The motion and its forces are only those within the cell. By the forces that set off that motion, the phonons' mean energy is 48 meV, and so the Huang–Rhys factor is 23. That makes the band 0.54 eV wide at half its height in the cold, and 0.63 eV at 300 K. The two states' parabolas cross 0.80 eV up, which is the classical barrier to capture without light. Any error in HSE06's gap passes into these energies. This capture is at the level (+1/0), 2.98 eV above the valence-band top and 1.17 eV below the conduction-band bottom. That isn't among the levels above, since the state at a charge of +1 misses being stable by 0.13 eV where it comes nearest. In that state, with one unpaired electron and 67% of the atoms' spin on one Ge and two N, it has 4 N at 1.99 to 2.11 Å, where Mg had 4 N at 2.07 to 2.11 Å. Stiff modes rule the phonons' mean energy, so the Huang–Rhys factor is a lower bound. In our tests in GaN, this method's emission peaks were 0.15 to 0.9 eV too low.", "No run was made at a negative charge, since the search stops where PBEsol shows no level of the defect's own for more electrons, so such a state isn't ruled out.", "N₂ is taken as no richer than at 1000 K and 1 bar, and all else is at 0 K. With the Fermi level less than 1.16 eV above the valence-band top its energy is below zero, so it would form until it had pushed the Fermi level back.", "Only the nearest neighbours are listed, so longer bonds may be left out. HSE06 often makes so wide a gap too narrow, by a few tenths of an eV or, in the widest, by over 2 eV, so levels may lie further from one edge or both than is given, and one just inside the true gap may be missed. The edges' error also passes into the formation energies of charged states, and of those with a shallow or localised carrier.", "The remaining notes are on the crystal's structure and ground state.", "An estimate puts this formula's other structure higher. It rests on a stored DFT result in our DFT code's r²SCAN+rVV10, shifted by a fit to the scale of our DFT code's r²SCAN. Only the shift depends on a structure that a learned potential relaxed."]}, "run_times": {"this_property": ["Our DFT code, r²SCAN single point, 5 runs: from 16 s (16 atoms, 54 k-points) to 38 s (64 atoms, 1 k-point, spin-polarised, charged cell) on 4 vCPUs, summing to 1.9 min.", "Our DFT code, HSE06 single point with band energies (16 atoms, 36 k-points, bands at 1 k-point): 32 s on 16 vCPUs (Intel Xeon).", "Our DFT code, r²SCAN single point with band energies (16 atoms, 108 k-points, bands at 4 k-points): 24 s on 4 vCPUs (AMD EPYC).", "Our DFT code, r²SCAN DFPT Γ-point phonons, permittivity and Born charges with their ground state (16 atoms, 54 k-points, 54-point k-mesh for the density and further k-points of its own for the field's response): 37 s on 16 vCPUs (AMD EPYC).", "pydefect, finite-size charge corrections, 8 runs: 2 to 3 s each on 4 vCPUs (Intel Xeon), summing to 17 s.", "Its runs, timed or not, include those on the perfect crystal, and any on an element, but not those behind its hull of competing phases."]}}